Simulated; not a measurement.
{"step": "(CH3)2NNH2* → N(CH3)2* + NH2*", "face": "Mo(110)", "about": "Part of a network of reactions for the thermal atomic layer deposition of Mo on itself. The slab was cut from the crystal at rev-vdW-DF2's lattice (a = 3.149 Å), and is 6.7 Å thick, with its lowest 50% of atoms held. In rev-vdW-DF2's tests of this slab with Cl, CO and an adatom, a finer k-mesh than the energies' moved an energy of adsorption by up to 0.03 eV (1.5%), a wider cell (where the site was the same) by 0.02 eV (0.8%), and more held layers by 0.02 eV (0.9%), where the percentages are of those energies' mean size. ", "method": "Plane-wave PAW DFT in our DFT code. rev-vdW-DF2 made the structures and vibrations, from starts that learned potentials proposed, and r²SCAN+rVV10, optB88-vdW and RPBE are single points on those structures. optB88-vdW is close kin to rev-vdW-DF2, so their agreement shows little, and RPBE has no dispersion, so it binds large fragments too weakly. A star marks what is adsorbed. Each fragment is alone in its cell on a clean face, where a film that grows is crowded and rough. Energies are electronic, with no zero-point energy unless they say so. The slab is Mo64, with its lowest 32 atoms held, in a cell of 1.12 nm² by 25 Å, with a dipole correction. Its k-mesh is 2×2 shifted for structures and 3×3 for energies, which are extrapolated from a Gaussian smearing of 0.2 eV. Each energy had a search for lower electronic states. rev-vdW-DF2's also tested for a magnet, and the other methods have spin only where it found one. Wavenumbers are with the slab held still, so by the reduced mass the stretch of a bond to one of its atoms is too low, by up to about half where that atom is much the lighter. Reactants and products are each at their lowest found, and apart, from runs that aren't among those timed here. Free molecules and solids were relaxed in rev-vdW-DF2 too, in cells and meshes of their own, and each method has one cutoff for them and the slab. Atoms count as bonded within 1.22 times the sum of their covalent radii plus 0.1 Å, and hollows of different stacking aren't told apart.", "search": "The learned potential PET-MAD began 18 scans and 40 guesses with the bonds half made, and refined the lowest, which it also tried at 24 other places. Another learned potential climbed from 32 copies of the lowest tops. DFT tried 3 of the lowest paths, and a lower one may exist. Moves between sites and conformers are taken to be faster than the step. One calculator jumped between all these structures, which is the likely cause of any warning on its trajectory's energy.", "known_errors": ["Against 15 barriers of small molecules on Ru, Rh, Ir and NiAl, derived from measurements (three are those of functionals that match molecular beams, one of them RPBE), the mean absolute error was 0.41 eV (46% of the mean size) in rev-vdW-DF2, 0.50 (55%) in r²SCAN+rVV10, 0.35 (39%) in optB88-vdW and 0.16 (18%) in RPBE. On average rev-vdW-DF2 put the 7 from the gas 0.56 eV (77%) too low, the 5 splittings on the surface 0.29 eV (31%) too low and the 3 recombinations 0.28 eV (22%) too high. In rev-vdW-DF2, 29 differences between them of over 0.2 eV (0.87 on average) were 58% off, and 86% had the right sign. So rev-vdW-DF2 missed our pass mark (0.2 eV and 25%, with differences under 50% off and 85% right in sign). RPBE met it. Trends between faces are barely tested. No measured case had a halogen, a precursor or a large ligand, or was on Mo or a silicide.", "A random 162 steps were searched again on PET-MAD alone, about three times as hard and from another seed. In rev-vdW-DF2 its top was over 0.1 eV lower (about 14% of a typical barrier) in 24, and that much higher in 11. Only 10 of the lower ones were converged saddles that lead to the products, and those were at most 0.5 eV lower.", "As a test of the program alone, VASP made r²SCAN+rVV10 single points on the same structures for 1099 steps of smaller fragments without spin. Its barriers differed from our DFT code's by a mean 0.004 eV (0.6% of their mean size), and by at most 0.03."], "outcome": "The top is a saddle that was converged on DFT's forces, with a negative curvature along its mode. DFT relaxations from its two sides gave the structures before and after it. Those could stop at 0.05 eV/Å, so either may be a shelf and no true minimum.", "top_above_the_reactants_eV": {"rev-vdW-DF2": 0.34, "r²SCAN+rVV10": 0.45, "optB88-vdW": 0.29, "RPBE": 0.32, "range": "0.16 eV, 46% of their mean size (0.16 eV without RPBE)"}, "top_above_the_free_molecule_eV": {"rev-vdW-DF2": -1.44, "r²SCAN+rVV10": -1.52, "optB88-vdW": -1.51, "RPBE": -0.29, "range": "1.23 eV, 103% of their mean size (0.08 eV without RPBE)", "signs": "agree"}, "reaction_energy_eV": {"rev-vdW-DF2": -2.32, "r²SCAN+rVV10": -2.42, "optB88-vdW": -2.35, "RPBE": -2.22, "range": "0.20 eV, 9% of their mean size (0.10 eV without RPBE)", "signs": "agree"}, "rates": {"about": "By transition-state theory, at kT/h over the highest in free energy of the top and the two sides, with no tunnelling, diffusion or count of equivalent paths. Where two fragments meet, a constant is per site, and is to be multiplied by both coverages. The adsorbate's atoms vibrate harmonically on a rigid slab, with imaginary modes and those under 50 cm⁻¹ raised to that, which understates the entropy of what is loosely bound.", "°C": [200, 300, 400], "forward": {"rev-vdW-DF2_zero_point_change_to_the_top_eV": -0.11, "rev-vdW-DF2_prefactor_over_the_top_at_300_°C_per_s": "2.3e+13", "log10_rate_constant_per_s": {"rev-vdW-DF2": [10.8, 11.3, 11.7], "r²SCAN+rVV10": [9.6, 10.3, 10.8], "optB88-vdW": [11.3, 11.7, 12.0], "RPBE": [10.9, 11.4, 11.8], "range": [1.7, 1.4, 1.2], "range_without_RPBE": [1.7, 1.4, 1.2]}}, "backward": {"rev-vdW-DF2_zero_point_change_to_the_top_eV": 0.02, "rev-vdW-DF2_prefactor_over_the_top_at_300_°C_per_s": "1.0e+13", "log10_rate_constant_per_s": {"rev-vdW-DF2": [-15.6, -10.6, -7.0], "r²SCAN+rVV10": [-17.8, -12.4, -8.6], "optB88-vdW": [-15.4, -10.5, -7.0], "RPBE": [-14.3, -9.5, -6.2], "range": [3.5, 2.9, 2.4], "range_without_RPBE": [2.4, 1.9, 1.6]}}, "from_the_gas": {"about": "Of an ideal gas that is trapped at every collision, and then either leaves or takes this step, on 15 sites a nm².", "collisions_per_site_and_s_at_10_Pa": [10000.0, 9500.0, 8700.0], "log10_chance_per_collision": {"rev-vdW-DF2": [0.0, 0.0, 0.0], "r²SCAN+rVV10": [0.0, 0.0, 0.0], "optB88-vdW": [0.0, 0.0, 0.0], "RPBE": [-1.3, -1.8, -2.0], "range": [1.3, 1.8, 2.0], "range_without_RPBE": [0.0, 0.0, 0.0]}}}, "in_rev-vdW-DF2": {"apart": {"(CH3)2NNH2*": "N to 1 Mo (×2)", "N(CH3)2*": "N to 2 Mo", "NH2*": "N to 2 Mo"}, "along_the_path": {"before": {"eV_against_the_top_on_the_structures_mesh": -0.34, "parting_N5–N10_Å": 1.48, "bonded": "N to 1 Mo (×2)"}, "top": {"eV_against_the_top_on_the_structures_mesh": 0.0, "parting_N5–N10_Å": 1.84, "bonded": "N to 1 Mo (×2)"}, "after": {"eV_against_the_top_on_the_structures_mesh": -2.65, "parting_N5–N10_Å": 5.45, "bonded": "N to 2 Mo (×2)"}}, "at_the_top": {"bonds_to_the_slab_Å": {"N5–Mo(s)": [2.24], "N10–Mo(s)": [2.13]}, "own_bonds_Å": {"C1–N5": 1.47, "N5–C6": 1.47}, "bader_charge_e": -0.24, "bader_charges_e": {"C1": 0.29, "N5": -0.79, "C6": 0.3, "N10": -0.87}, "work_function_eV": {"clean": 4.84, "with_it": 3.69}, "d_band_centre_of_the_bonded_atoms_when_clean_eV": -0.21, "largest_move_of_a_slab_atom_Å": 0.16, "wavenumbers_cm-1": "510i 47 89 106 198 206 268 281 312 324 447 490 505 805 862 888 983 1055 1101 1126 1173 1362 1379 1400 1409 1424 1428 1450 2866 2873 2930 2944 2981 2986 3306 3412", "structure_Å": "C1 0.00 0.00 3.16; H2 0.29 0.93 2.65; H3 -1.09 0.02 3.28; H4 0.47 -0.06 4.16; N5 0.38 -1.16 2.33; C6 0.18 -2.40 3.09; H7 -0.90 -2.60 3.18; H8 0.62 -2.32 4.10; H9 0.64 -3.25 2.55; N10 2.21 -1.05 2.18; H11 2.43 -0.18 2.69; H12 2.50 -1.85 2.74; Mo(s) -0.08 -1.10 0.14; Mo(s) 2.74 -1.16 0.11"}}, "notes": ["No barrier was sought between the gas and its adsorbed state."], "run_times": ["a search for a fragment's poses with the learned potential PET-MAD (76 atoms): 251 s on 16 vCPUs (AMD EPYC).", "a search for a step's saddles with the learned potential PET-MAD (76 atoms): 866 s on 16 vCPUs (AMD EPYC).", "rev-vdW-DF2 search for a saddle and its ends in our DFT code, with the learned potential PET-MAD choosing the steps, 2 runs (76 atoms): 826 to 857 s each on 16 vCPUs (AMD EPYC).", "rev-vdW-DF2 relaxation of a slab in our DFT code (64 atoms): 29 s on 16 vCPUs (AMD EPYC).", "rev-vdW-DF2 single point on a slab in our DFT code, with a search for lower electronic states, 3 runs (64 to 76 atoms): 20 to 366 s each on 16 vCPUs (AMD EPYC).", "r²SCAN+rVV10 single point on a slab in our DFT code, with a search for lower electronic states, 2 runs (64 to 76 atoms): 166 to 200 s each on 16 vCPUs (AMD EPYC).", "optB88-vdW single point on a slab in our DFT code, with a search for lower electronic states, 2 runs (64 to 76 atoms): 41 to 78 s each on 16 vCPUs (AMD EPYC).", "RPBE single point on a slab in our DFT code, with a search for lower electronic states, 2 runs (64 to 76 atoms): 45 to 55 s each on 16 vCPUs (AMD EPYC).", "searches for saddles and their ends with a learned potential, and not DFT (76 atoms): 24 s on one shared H100.", "rev-vdW-DF2 force constants of an adsorbate by finite differences in our DFT code, 2 runs (76 atoms): 695 to 744 s each on 16 vCPUs (AMD EPYC)."]}